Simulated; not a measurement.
{"formula": "TiAl", "space_group": "Cmcm", "property": "orbital make-up of the electronic states", "method": {"name": "r²SCAN, with Löwdin's projections of the states", "program": "our DFT code", "known_error": "In our tests on 61 crystals, our DFT code and VASP agreed within 0.05 eV on a centre and 1 point on a share nine times in ten, but another choice of orbitals often changes a share by 10 to 60% of itself, and typically moves a centre by 0.1 eV, or by 0.3 for an early metal's d and 0.7 for a metal's p."}, "notes": ["Our DFT code projects the states on free atoms' orbitals, made orthogonal by Löwdin's method, and our own script averages over energy, so counts and shares are approximate.", "A shell's centre is the mean energy of the middle 80% of its filled states, over all its element's atoms, and its marks are the means around their 10% and 90% points. Its count includes its share of the bonds, so a formally empty shell has one too.", "Energies are from the Fermi level, and states are counted down to −17 eV. A shell may have gaps between its marks, so its centre is a mean and needn't be a level. Weight in a distant band can pull a mark far out, and the centre too.", "Densities of states are of both spins, and are converged to about 5%, except beside narrow peaks and in dips. Those at the Fermi level are averaged over about 0.1 eV, so beside a steep edge they take in its tail.", "The rest of the states lies in shells that aren't named, such as most elements' outer s, or in no orbital, as between the atoms. Most metals' empty p shells aren't projected on, so their neighbours' counts and shares take in part of that weight."], "caution": "The crystal's structure or ground state is in some doubt; see the notes after the results.", "structure": {"cell": {"a": 3.002, "b": 10.435, "c": 4.172}, "sites": [["Ti", "4c", 0, 0.1672, 0.25], ["Al", "4c", 0, 0.4277, 0.25]], "relaxed_in": "r²SCAN", "starting_structure": "a calculated one from the Alexandria database"}, "values": {"filled_shells": {"Ti 3d": {"electrons_per_atom": 2.9, "centre_eV": -1.24, "lower_mark_eV": -3.7, "upper_mark_eV": -0.2}, "Al 3p": {"electrons_per_atom": 2.4, "centre_eV": -2.92, "lower_mark_eV": -6.5, "upper_mark_eV": -0.9}}, "states_at_the_fermi_level_per_eV_per_atom": 0.72, "mean_states_per_eV_per_atom_in_ranges_from_the_fermi_level": {"−1.5 to 0 eV": 0.87, "−0.3 to 0 eV": 0.82, "0 to 0.3 eV": 0.61, "0 to 1.5 eV": 0.73}, "shares_at_the_fermi_level_percent": {"Ti 3d": 82, "Al 3p": 12, "the rest": 6}, "states_at_the_fermi_level_per_eV_per_atom_of_its_element": {"Ti 3d": 1.17, "Al 3p": 0.17}}, "ground_state": {"method": "r²SCAN", "program": "our DFT code", "energy_above_hull_meV_per_atom": 55, "magnetic_order": "none"}, "notes_on_the_results": {"notes": ["Within 1.5 eV of the Fermi level the density of states, per eV and atom and averaged over about 0.1 eV, is highest (1.29) at −0.45 eV. It stays above half of that from −0.83 to +0.08 eV. Within 1.5 eV of the Fermi level it is lowest (0.55) at +0.55 eV.", "The remaining notes are on the crystal's structure and ground state.", "The crystal lies 55 meV per atom above another structure of this formula, one from the Materials Project in space group P4/mmm."]}, "run_times": {"this_property": ["Our DFT code, r²SCAN single point with density of states (4 atoms, 1,296 k-points, 8,464-point k-mesh for the density of states): 10 s on 16 vCPUs (AMD EPYC)."]}}